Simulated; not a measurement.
{"material": "amorphous SiO₂/largely crystalline HfO₂ with an oxide layer of 50% Ga and 50% In", "family": "dipole layers between amorphous silica and largely crystalline hafnia", "design": {"dopant": "Ga", "codopant": "In", "share": 50}, "added_cations_1e14_per_cm2": {"Ga": 3.63, "In": 3.63}, "method": "Learned potentials made this structure. NEP89 quenched the two films, and PET-MAD relaxed them, and then, with every mass set to 25 u, melted the middle of the stack at 5000 K, held it at 3200 K for 4.5 ps, cooled it to 1400 K in 9 ps and then to 100 K, and relaxed it. r²SCAN at 500 eV (PAW, Γ point, dipole correction) then relaxed it for up to 12 steps, towards 0.12 eV/Å. Atoms tagged 0 stayed where the potentials put them, and those tagged 2 moved as one body. The undoped stacks' and crystalline oxides' values were calculated beforehand in the DFT code, with the same PAW files. A threshold shift is the vacuum step of a blank, which is the same stack with a layer of HfO₂, less this stack's.", "check_against_measurements": "This method missed its check: for six elements, differences between mean shifts were 0.32 V off, where 0.25 was allowed and predicting no change gives 0.44. That supports a large change's direction, and not its size. The other quantities are unchecked. No measured shift was compared for Ga. No measured shift was compared for In.", "limits": "There is no silicon channel, gate metal or fixed charge, and the layer was put at the interface by hand. The potentials have no explicit long-range electrostatics. PET-MAD's energies favour large dipoles more than r²SCAN's do, so it probably exaggerates differences between layers. The slab's free faces can set its gap. The melt's height is fixed by an assumed volume for each oxide, which the added thickness mostly repeats.", "note": "This is one small glass. Its step scatters from glass to glass by 0.6 to 1.2 V, depending on the layer, so only the mean of many is a prediction. A state's shares are as the DFT code divides it among the atoms, and another division would give other shares.", "zero_of_the_shifts": "The blank only adds HfO₂ to HfO₂, which should shift nothing, yet its vacuum step lies 0.26 ± 0.05 V from that of the stack with no layer, for an unknown cause. So the zero of these shifts is unsure by about that much, and those from the blank were mostly more negative than the measured ones. This layer's mean shift is negative from the blank and positive from the stack with no layer, so the calculation doesn't show which way it moves a threshold.", "threshold_shift_of_all_cells_V": {"mean": -0.091, "standard_error": 0.069, "cells": 128, "mean_from_the_stack_with_no_layer": 0.173}, "r2SCAN": {"vacuum_step_hafnia_less_silica_eV": -0.964, "slab_gap_eV": 2.897, "highest_filled_state_shares": {"Si": 0.01, "O": 0.95, "Hf": 0.03, "In": 0.01, "Ga": 0.01}, "lowest_empty_state_shares": {"Si": 0.05, "O": 0.55, "Hf": 0.03, "In": 0.31, "Ga": 0.06}, "threshold_shift_V": -0.868, "largest_force_left_eV_per_angstrom": 0.101, "dopants": {"Ga": {"effective_coordination_number": 4.42, "oxygen_bond_angstrom": 1.918, "share_of_its_oxygens_on_Si": 0.33, "share_of_its_oxygens_on_Hf": 0.72}, "In": {"effective_coordination_number": 4.69, "oxygen_bond_angstrom": 2.12, "share_of_its_oxygens_on_Si": 0.59, "share_of_its_oxygens_on_Hf": 0.41}}, "Si_O_Si_bridges": 42, "oxygens_on_one_Si": 12, "O_O_bonds": 0}, "structure_from_the_learned_potentials": {"cell_angstrom": [10.5, 10.5, 29.0], "elements": "Si O O O O Si O Si O O O O O O O O Si O O O O Si Si O Si Si Si Si O O O O O O O O O Si O O O Si Si O O O Si O Si Si Si Si O O Si O O O O O O O Si Si O O Si Si O Si O O Hf O O O Hf O O Hf O Hf Hf Hf O O O Hf Hf Hf O O O O O O O O O O O Hf O Hf Hf O O O Hf Hf O Hf O Hf O O O O O Hf Hf O O O O O Hf O O O O Hf Hf O Hf O O O O O O O Hf Hf In O O O Ga O O In O In In O O O Ga Ga O O Ga O", "tags": "11111001100110100000000001110111011111111100100110011011011010110000000121211111112121121212121212212222112111111121222221222111221221112222122211111111111111111111", "positions_angstrom": [[2.693, 0.406, 11.178], [6.16, 3.905, 11.811], [8.71, 9.114, 10.593], [1.133, 7.88, 18.156], [4.11, 0.25, 10.429], [8.188, 0.898, 6.93], [1.486, 5.811, 5.281], [1.533, 3.172, 12.333], [8.433, 7.119, 13.69], [5.612, 6.841, 7.278], [10.018, 4.666, 8.54], [8.256, 3.214, 10.306], [4.675, 3.978, 14.224], [2.063, 1.444, 7.901], [8.986, 0.997, 11.563], [3.98, 1.221, 5.952], [5.26, 0.381, 6.523], [0.76, 6.857, 7.596], [5.217, 0.581, 8.124], [10.128, 4.132, 6.034], [8.543, 2.496, 7.257], [6.962, 6.324, 8.076], [1.515, 7.2, 6.19], [6.756, 0.891, 6.118], [4.861, 9.972, 9.232], [3.465, 8.273, 12.531], [9.523, 2.26, 10.697], [8.452, 10.004, 14.833], [9.312, 0.175, 5.956], [1.647, 3.093, 13.952], [2.181, 4.601, 11.95], [0.229, 6.48, 12.181], [3.102, 7.544, 6.404], [0.015, 9.479, 12.596], [2.436, 1.904, 11.737], [2.726, 9.778, 12.354], [6.255, 9.432, 9.858], [7.747, 2.429, 15.425], [1.575, 10.444, 10.119], [10.324, 1.686, 9.383], [6.804, 5.429, 9.548], [5.819, 3.261, 13.279], [1.259, 4.335, 5.995], [4.125, 8.691, 8.539], [1.451, 5.852, 9.862], [7.865, 5.227, 7.211], [2.407, 1.551, 6.271], [8.391, 5.352, 11.784], [9.344, 5.973, 12.978], [0.943, 5.465, 8.418], [9.067, 4.085, 7.29], [7.742, 9.162, 9.275], [7.233, 3.206, 14.085], [0.387, 9.993, 7.82], [9.139, 9.917, 11.949], [9.341, 2.75, 15.737], [1.448, 0.438, 5.575], [7.974, 9.794, 13.217], [2.796, 7.163, 11.576], [7.754, 7.709, 8.509], [0.064, 3.057, 11.666], [8.077, 10.421, 8.275], [7.389, 4.527, 10.829], [1.612, 6.043, 11.45], [0.643, 8.482, 5.638], [5.111, 9.277, 6.199], [0.287, 9.986, 6.197], [4.492, 8.036, 7.082], [2.027, 2.975, 5.537], [0.948, 0.635, 8.822], [1.867, 4.512, 7.498], [3.358, 2.947, 16.264], [8.478, 9.687, 22.18], [7.58, 0.85, 15.09], [4.598, 9.68, 23.666], [3.421, 4.413, 18.198], [10.061, 1.034, 19.511], [0.817, 2.728, 19.523], [6.344, 7.94, 18.101], [2.221, 6.205, 18.289], [5.06, 9.561, 15.261], [4.898, 8.025, 19.605], [0.644, 0.925, 23.277], [2.27, 9.676, 18.22], [7.363, 0.938, 21.897], [8.795, 6.17, 20.04], [3.597, 0.851, 18.346], [5.895, 0.933, 23.291], [4.532, 4.781, 16.231], [3.236, 6.171, 22.186], [3.383, 9.413, 20.06], [1.789, 9.673, 23.705], [6.071, 6.184, 19.965], [4.598, 6.174, 23.668], [3.522, 6.269, 19.949], [1.79, 6.17, 23.705], [3.55, 2.722, 20.073], [7.043, 6.186, 23.719], [1.793, 2.672, 23.704], [3.702, 8.034, 17.937], [4.648, 4.43, 21.703], [0.646, 7.924, 23.282], [4.644, 0.928, 21.705], [0.645, 4.423, 23.281], [2.515, 2.536, 18.26], [2.272, 0.802, 14.692], [4.601, 2.682, 23.66], [5.951, 10.03, 19.432], [7.609, 9.555, 18.328], [10.236, 7.91, 19.628], [1.054, 1.106, 17.589], [3.964, 8.063, 15.83], [0.815, 6.069, 19.842], [10.115, 4.429, 19.574], [9.891, 0.937, 21.693], [8.846, 7.936, 18.209], [9.895, 7.932, 21.698], [4.648, 7.923, 21.708], [9.848, 9.687, 23.651], [5.895, 4.433, 23.293], [8.481, 6.186, 22.186], [2.232, 9.181, 16.213], [7.366, 7.935, 21.9], [7.044, 2.684, 23.713], [7.041, 9.684, 23.71], [8.712, 9.692, 20.041], [4.912, 4.507, 19.607], [0.723, 4.767, 17.618], [2.117, 0.923, 21.889], [9.849, 6.181, 23.659], [8.499, 0.954, 18.105], [8.479, 2.687, 22.182], [3.234, 9.674, 22.188], [10.016, 10.314, 15.114], [7.481, 6.23, 18.404], [5.992, 2.65, 19.396], [9.893, 4.435, 21.697], [2.122, 7.922, 21.896], [7.366, 4.44, 21.902], [2.118, 4.422, 21.891], [8.78, 2.657, 20.075], [9.851, 2.683, 23.653], [5.897, 7.93, 23.295], [3.234, 2.675, 22.183], [5.732, 10.212, 13.485], [7.803, 8.897, 15.8], [6.836, 2.803, 16.673], [5.82, 5.025, 17.766], [3.35, 2.325, 14.511], [8.107, 6.059, 16.406], [5.028, 8.572, 12.423], [1.348, 9.459, 14.235], [5.057, 1.738, 13.343], [9.752, 4.86, 16.129], [0.588, 1.628, 15.564], [5.524, 6.633, 15.394], [2.89, 7.94, 14.025], [0.704, 9.857, 19.579], [4.894, 1.088, 19.752], [7.579, 2.682, 18.413], [8.585, 4.32, 18.208], [9.894, 4.969, 14.106], [7.326, 7.135, 15.163], [3.082, 6.104, 16.31]]}, "structure_after_r2SCAN": {"cell_angstrom": [10.5, 10.5, 29.0], "elements": "Si O O O O Si O Si O O O O O O O O Si O O O O Si Si O Si Si Si Si O O O O O O O O O Si O O O Si Si O O O Si O Si Si Si Si O O Si O O O O O O O Si Si O O Si Si O Si O O Hf O O O Hf O O Hf O Hf Hf Hf O O O Hf Hf Hf O O O O O O O O O O O Hf O Hf Hf O O O Hf Hf O Hf O Hf O O O O O Hf Hf O O O O O Hf O O O O Hf Hf O Hf O O O O O O O Hf Hf In O O O Ga O O In O In In O O O Ga Ga O O Ga O", "tags": "11111001100110100000000001110111011111111100100110011011011010110000000121211111112121121212121212212222112111111121222221222111221221112222122211111111111111111111", "positions_angstrom": [[2.709, 0.44, 11.159], [6.132, 3.864, 11.631], [8.765, 9.105, 10.514], [1.262, 7.827, 17.894], [4.12, 0.298, 10.397], [8.188, 0.898, 6.93], [1.486, 5.811, 5.281], [1.501, 3.206, 12.298], [8.47, 7.149, 13.493], [5.612, 6.841, 7.278], [10.018, 4.666, 8.54], [8.251, 3.189, 10.212], [4.672, 3.869, 14.002], [2.063, 1.444, 7.901], [9.029, 0.998, 11.508], [3.98, 1.221, 5.952], [5.26, 0.381, 6.523], [0.76, 6.857, 7.596], [5.217, 0.581, 8.124], [10.128, 4.132, 6.034], [8.543, 2.496, 7.257], [6.962, 6.324, 8.076], [1.515, 7.2, 6.19], [6.756, 0.891, 6.118], [4.861, 9.972, 9.232], [3.514, 8.247, 12.375], [9.525, 2.267, 10.63], [8.501, 9.98, 14.683], [9.312, 0.175, 5.956], [1.597, 3.071, 13.91], [2.171, 4.643, 11.996], [0.222, 6.536, 11.996], [3.102, 7.544, 6.404], [0.096, 9.485, 12.475], [2.435, 1.939, 11.716], [2.796, 9.766, 12.278], [6.266, 9.449, 9.856], [7.787, 2.393, 15.192], [1.578, 10.466, 10.12], [10.319, 1.692, 9.323], [6.768, 5.42, 9.49], [5.827, 3.164, 13.067], [1.259, 4.335, 5.995], [4.125, 8.691, 8.539], [1.544, 5.744, 9.826], [7.865, 5.227, 7.211], [2.407, 1.551, 6.271], [8.38, 5.345, 11.646], [9.362, 5.993, 12.789], [0.943, 5.465, 8.418], [9.067, 4.085, 7.29], [7.744, 9.16, 9.254], [7.254, 3.143, 13.846], [0.387, 9.993, 7.82], [9.211, 9.908, 11.851], [9.377, 2.717, 15.458], [1.448, 0.438, 5.575], [8.033, 9.746, 13.075], [2.809, 7.186, 11.4], [7.754, 7.709, 8.509], [0.065, 3.097, 11.567], [8.077, 10.421, 8.275], [7.377, 4.499, 10.723], [1.642, 6.055, 11.388], [0.643, 8.482, 5.638], [5.111, 9.277, 6.199], [0.287, 9.986, 6.197], [4.492, 8.036, 7.082], [2.027, 2.975, 5.537], [0.948, 0.635, 8.822], [1.867, 4.512, 7.498], [3.464, 2.863, 16.06], [8.642, 9.633, 21.893], [7.602, 0.81, 14.906], [4.761, 9.626, 23.379], [3.536, 4.358, 17.945], [10.189, 0.962, 19.227], [0.942, 2.67, 19.269], [6.47, 7.869, 17.821], [2.345, 6.153, 18.037], [5.175, 9.454, 15.018], [5.043, 7.961, 19.327], [0.807, 0.872, 22.99], [2.398, 9.626, 17.987], [7.527, 0.884, 21.61], [8.947, 6.104, 19.754], [3.728, 0.795, 18.083], [6.058, 0.879, 23.004], [4.623, 4.706, 16.003], [3.399, 6.117, 21.899], [3.543, 9.363, 19.781], [1.952, 9.619, 23.418], [6.225, 6.125, 19.707], [4.761, 6.121, 23.381], [3.673, 6.216, 19.675], [1.954, 6.117, 23.418], [3.693, 2.67, 19.796], [7.206, 6.133, 23.432], [1.956, 2.618, 23.417], [3.823, 7.962, 17.679], [4.811, 4.377, 21.416], [0.809, 7.87, 22.994], [4.807, 0.874, 21.418], [0.808, 4.37, 22.993], [2.635, 2.482, 18.021], [2.315, 0.763, 14.478], [4.764, 2.629, 23.373], [6.086, 9.976, 19.121], [7.738, 9.488, 18.014], [10.363, 7.857, 19.348], [1.164, 1.04, 17.359], [4.069, 7.969, 15.6], [0.96, 6.006, 19.578], [10.257, 4.373, 19.296], [10.054, 0.884, 21.406], [8.976, 7.863, 17.932], [10.058, 7.878, 21.411], [4.811, 7.869, 21.421], [10.011, 9.633, 23.364], [6.058, 4.379, 23.006], [8.644, 6.133, 21.899], [2.355, 9.13, 15.988], [7.529, 7.881, 21.613], [7.207, 2.63, 23.426], [7.204, 9.631, 23.423], [8.854, 9.637, 19.738], [5.047, 4.457, 19.336], [0.836, 4.702, 17.359], [2.28, 0.869, 21.602], [10.013, 6.128, 23.372], [8.618, 0.896, 17.804], [8.642, 2.634, 21.895], [3.397, 9.62, 21.9], [10.06, 10.272, 14.972], [7.608, 6.173, 18.145], [6.124, 2.598, 19.134], [10.056, 4.381, 21.41], [2.285, 7.868, 21.609], [7.529, 4.386, 21.615], [2.281, 4.369, 21.604], [8.907, 2.596, 19.778], [10.015, 2.629, 23.366], [6.06, 7.877, 23.008], [3.397, 2.621, 21.895], [5.797, 10.148, 13.247], [7.872, 8.864, 15.653], [6.888, 2.783, 16.441], [5.923, 4.991, 17.508], [3.379, 2.26, 14.32], [8.19, 6.001, 16.143], [5.076, 8.507, 12.216], [1.412, 9.402, 14.109], [5.103, 1.645, 13.107], [9.842, 4.799, 15.89], [0.63, 1.589, 15.382], [5.601, 6.544, 15.137], [2.945, 7.844, 13.844], [0.845, 9.799, 19.329], [5.045, 1.025, 19.471], [7.706, 2.617, 18.15], [8.71, 4.257, 17.922], [9.947, 4.977, 13.881], [7.377, 7.107, 14.963], [3.175, 6.029, 16.053]]}, "run_times": ["melt and quench of 2 cells with the learned potential PET-MAD, 64 runs (164 atoms): 2,065 to 4,685 s each on 4 vCPUs (AMD EPYC, Intel Xeon).", "r²SCAN relaxation, 128 runs (164 atoms): 97 to 764 s each on 16 vCPUs (AMD EPYC, Intel Xeon).", "HSE06 single point, 4 runs (164 atoms): 404 to 773 s each on 16 vCPUs (AMD EPYC, Intel Xeon)."]}